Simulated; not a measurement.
{"formula": "LaGdCu2O2S2", "space_group": "P4mm", "property": "Mössbauer parameters", "of": {"nucleus": "155Gd"}, "method": {"name": "r²SCAN", "program": "dft", "known_error": "In our tests its isomer shifts missed 17 measured ones by 0.02 mm/s on average, of a range of 0.7."}, "notes": ["The parameters are for atoms at rest. Velocities are for the γ ray of 86.5 keV. The coupling is eQVzz, for the ground level's tabulated quadrupole moment Q of +1270 mb (Stone, IAEA, INDC(NDS)-0833, 2021).", "The isomer shift is against a source in SmPd₃, from the density at the nucleus by a straight line that is fitted to the measured shifts of 17 sites. Thirteen of those sites are in closely related silicides, and none is in an oxide. In our tests on three metals, Vzz was 0.4 to 1.6 times the measured one.", "Spin–orbit coupling is left out, which can move the gradients at and beside Gd. In our tests it moved some heavy elements' by next to nothing, and Bi's in Bi₂Se₃ by over half.", "The gradients are those of the magnetic state, whose order, uneven filling of the orbitals or slight distortion can give a site a gradient or an asymmetry that the structure's symmetry forbids.", "The remaining notes are on the crystal's structure and ground state.", "r²SCAN binds monovalent Cu in oxides too weakly against divalent Cu and the metal, by about 0.1 eV for each Cu atom in our test against measurement. So it makes Cu₂O unstable against CuO and Cu, though the real one is stable.", "The gap in r²SCAN is typically 20 to 30% too narrow, by our tests.", "r²SCAN can choose the wrong magnetic order, or give one to a crystal that really has none."], "structure": {"cell": {"a": 3.913, "c": 8.454}, "sites": [["La", "1a", 0, 0, 0], ["Gd", "1b", 0.5, 0.5, 0.2896], ["Cu", "2c", 0.5, 0, 0.6402], ["O", "2c", 0.5, 0, 0.1549], ["S", "1a", 0, 0, 0.4798], ["S", "1b", 0.5, 0.5, 0.808]], "relaxed_in": "r²SCAN", "starting_structure": "a calculated one from the Open Quantum Materials Database"}, "values": {"sites": {"Gd": {"isomer_shift_mm_per_s": 0.53, "quadrupole_coupling_mm_per_s": 6.5, "Vzz_1e21_V_per_m2": 14.8, "asymmetry": 0, "Vzz_axis": "along c"}}}, "ground_state": {"method": "r²SCAN", "program": "dft", "energy_above_hull_meV_per_atom": 15, "magnetic_order": "antiferromagnetic"}, "notes_on_the_results": {"notes": ["No hyperfine field is given, since in our tests at Eu and Gd its contact part was 3 to 8 times the whole measured field."]}, "run_times": {"this_property": ["r²SCAN single point with electric field gradients (16 atoms, 150 k-points, spin-polarised): 4.7 min on 4 vCPUs (Intel Xeon)."]}}